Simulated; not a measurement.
{"formula": "Pb5O4(SO4)", "space_group": "P2_1/c", "property": "refractive index and optical absorption", "method": {"name": "r²SCAN by independent particles, moved to HSE06's gap, without excitons, local fields, phonons or spin–orbit coupling", "program": "dft", "known_error": "In our tests on 54 crystals with direct gaps over 1.2 eV, it missed the refractive index measured below the gap by 3% on average, while Abbe numbers were about a quarter too high, and absorption near the edge was often only half the measured."}, "notes": ["If p, d or f levels of Pb form a band edge, spin–orbit coupling mixes them, which can brighten a weak or forbidden transition, though not one that parity forbids, and can shrink the spread between polarisations.", "The onsets share the error of HSE06's gap. In our tests on 150 semiconductors to which it gave 1 to 4 eV, HSE06 missed the measured gap by 0.3 eV on average, and was up to about 1 eV too narrow in ionic ones.", "The remaining notes are on the crystal's structure and ground state.", "The gap in r²SCAN is typically 20 to 30% too narrow, by our tests.", "With spin–orbit coupling a gap in r²SCAN is usually too narrow, so it needn't be nearer the real one than the gap without."], "caution": "Some of these results are doubtful; see the notes after them.", "values": {"refractive_index_at_long_wavelengths": 2.13, "electronic_permittivity": 4.52, "refractive_index_at_589_nm": 2.21, "refractive_index_at_589_nm_by_polarisation": {"along b": 2.19, "at 14° from c": 2.22, "at 13° from a": 2.23}, "birefringence_at_long_wavelengths": 0.037, "birefringence_at_589_nm": 0.042, "abbe_number": 17, "onset_of_direct_absorption_at_1_per_μm_eV": 3.72, "onset_above_band_gap_eV": 0.28, "onset_of_direct_absorption_at_10_per_μm_eV": 4.05, "direct_absorption_at_589_nm_per_μm": 0, "efficiency_of_an_ideal_solar_cell_0.5_μm_thick_by_direct_absorption_percent": 0.7}, "structure": {"cell": {"a": 7.324, "b": 11.988, "c": 11.62, "beta": 91.23}, "sites": [["Pb", "4e", 0.1039, 0.2382, 0.3824], ["Pb", "4e", 0.1226, 0.5901, 0.8925], ["Pb", "4e", 0.1363, 0.5856, 0.3804], ["Pb", "4e", 0.3764, 0.7484, 0.6184], ["Pb", "4e", 0.3772, 0.0618, 0.6156], ["S", "4e", 0.3579, 0.0988, 0.1527], ["O", "4e", 0.1331, 0.7325, 0.4929], ["O", "4e", 0.1319, 0.0841, 0.4902], ["O", "4e", 0.1422, 0.668, 0.2107], ["O", "4e", 0.2025, 0.1757, 0.1259], ["O", "4e", 0.3244, -0.0104, 0.0993], ["O", "4e", 0.3741, 0.0863, 0.2808], ["O", "4e", 0.3904, 0.5946, 0.005], ["O", "4e", 0.4709, 0.6514, 0.3887]], "relaxed_in": "r²SCAN", "starting_structure": "a measured one from the Crystallography Open Database"}, "ground_state": {"method": "r²SCAN", "program": "dft", "energy_above_hull_meV_per_atom": 0, "magnetic_order": "none"}, "notes_on_the_results": {"notes": ["Every transition is moved up by 0.55 eV, which makes the least direct gap 3.51 eV, as in HSE06. The band gap in HSE06 is 3.44 eV, and without phonons nothing is absorbed between the two.", "The transition across r²SCAN's least direct gap, at Γ, is weak: its Kane energy 2|p|²/m is 0.33 eV, as a mean over polarisations. The first transition at that point whose mean Kane energy is 1 eV or more lies 0.24 eV higher.", "Some polarisation reaches 1 per μm at 3.57 eV, and at 3.79 eV all of them do, a spread of 0.22 eV. The first polarisation lies along b and the last along a, 90° apart.", "Up to 11 eV, the mean ε₂, smoothed by 0.1 eV, has peaks of 5.4 at 5.9 eV and 5.4 at 6.9 eV.", "Spin–orbit coupling, which is left out, narrows the least direct gap by 0.12 eV, and may move the onsets by as much.", "The remaining notes are on the crystal's structure and ground state.", "The ground state's band edges weren't searched for again with spin–orbit coupling, so its gap with that may be too wide."]}, "run_times": {"this_property": ["HSE06 single point with band energies (56 atoms, 6 k-points, bands at 7 k-points): 95 s on 32 vCPUs (Intel Xeon).", "r²SCAN single point with independent-particle optics (56 atoms, 16 k-points, 448 bands, k·p interpolation between the k-points): 3.2 min on 16 vCPUs (Intel Xeon).", "r²SCAN single point with independent-particle optics (56 atoms, 16 k-points, 1 k-point for the optics, 96 empty bands): 2.0 min on 16 vCPUs (Intel Xeon).", "Together these used 2.2 vCPU-hours."]}}